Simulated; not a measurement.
{"formula": "BaAuScSe3", "space_group": "P2_1/m", "property": "orbital make-up of the electronic states", "method": {"name": "r²SCAN+rVV10, with Löwdin's projections of the states", "program": "our DFT code", "known_error": "In our tests on 61 crystals, our DFT code and VASP agreed within 0.05 eV on a centre and 1 point on a share nine times in ten, but another choice of orbitals often changes a share by 10 to 60% of itself, and typically moves a centre by 0.1 eV, or by 0.3 for an early metal's d and 0.7 for a metal's p."}, "notes": ["Our DFT code projects the states on free atoms' orbitals, made orthogonal by Löwdin's method, and our own script averages over energy, so counts and shares are approximate.", "A shell's centre is the mean energy of the middle 80% of its filled states, over all its element's atoms, and its marks are the means around their 10% and 90% points. Its count includes its share of the bonds, so a formally empty shell has one too.", "Energies are from the valence-band top, and states are counted down to −12 eV, or −17 for Ba 5p, Sc 3d and Se 4p. A shell may have gaps between its marks, so its centre is a mean and needn't be a level. Weight in a distant band can pull a mark far out, and the centre too.", "The shares of the highest filled and the lowest empty state are means over any states that are degenerate with them. Those within 0.3 eV can differ, since a flatter band nearby can outweigh that state.", "The rest of the states lies in shells that aren't named, such as most elements' outer s, or in no orbital, as between the atoms. At the lowest empty state it is so large that the named shells are a poor description. Most metals' empty p shells aren't projected on, so their neighbours' counts and shares take in part of that weight.", "The empty d shell of Ba is projected on for the shares, and not for the counts.", "The d shells of Ba and Sc are wide enough to take in part of the neighbours' states, so their weight in the filled states can be too high.", "These states are calculated without spin–orbit coupling, which would split Au 5d, Ba 5p and Se 4p."], "caution": "The crystal's structure or ground state is in some doubt; see the notes after the results.", "structure": {"cell": {"a": 8.203, "b": 4.094, "c": 9.461, "beta": 107.13}, "sites": [["Ba", "2e", 0.2203, 0.25, 0.2613], ["Au", "2e", 0.099, 0.25, 0.5937], ["Sc", "2e", 0.6807, 0.25, 0.1575], ["Se", "2e", 0.1026, 0.25, 0.8697], ["Se", "2e", 0.5489, 0.25, 0.8597], ["Se", "2e", 0.7159, 0.25, 0.4528]], "relaxed_in": "r²SCAN+rVV10", "starting_structure": "a calculated one from the Alexandria database"}, "values": {"filled_shells": {"Ba 5p": {"electrons_per_atom": 6.0, "centre_eV": -13.26, "lower_mark_eV": -14.1, "upper_mark_eV": -12.4}, "Au 5d": {"electrons_per_atom": 9.7, "centre_eV": -4.11, "lower_mark_eV": -5.4, "upper_mark_eV": -1.7}, "Sc 3d": {"electrons_per_atom": 1.6, "centre_eV": null, "lower_mark_eV": null, "upper_mark_eV": -1.5}, "Se 4p": {"electrons_per_atom": 4.9, "centre_eV": -2.89, "lower_mark_eV": -5.1, "upper_mark_eV": -1.2}}, "shares_within_0.3_eV_of_the_valence_band_top_percent": {"Se 4p": 65, "Au 5d": 26, "Ba 5d": 4, "Sc 3d": 3, "the rest": 2}, "shares_within_0.3_eV_of_the_conduction_band_bottom_percent": {"Sc 3d": 25, "Ba 5d": 24, "Se 4p": 23, "Au 5d": 1, "the rest": 27}, "shares_of_the_highest_filled_state_percent": {"Se 4p": 72, "Au 5d": 23, "Ba 5d": 2, "Sc 3d": 2, "the rest": 1}, "shares_of_the_lowest_empty_state_percent": {"Se 4p": 28, "Ba 5d": 21, "Sc 3d": 8, "Au 5d": 1, "the rest": 42}}, "ground_state": {"method": "r²SCAN+rVV10", "program": "our DFT code", "energy_above_hull_meV_per_atom": 45, "magnetic_order": "none"}, "notes_on_the_results": {"notes": ["Part of Sc 3d lies far down, among the s bands, which pull its lower mark down to −8.8 eV, and can pull its centre too, which comes out at −2.96 eV, so neither is given as a value.", "The highest energy at which Ba 5p holds most of the states is −12.53 eV, with no empty range between that and the next filled states.", "The remaining notes are on the crystal's structure and ground state.", "In r²SCAN+rVV10, a gap as narrow as this crystal's is often half the real one, or less."]}, "run_times": {"this_property": ["Our DFT code, r²SCAN+rVV10 single point with density of states, 2 runs (12 atoms, 112 k-points, 588-point k-mesh for the density of states): 38 to 73 s each on 16 vCPUs (AMD EPYC).", "Of these, the runs added for the analysis of the shells (methods run: r²SCAN+rVV10) used 10 vCPU-minutes.", "Of these, the runs added for the analysis of the band edges (methods run: r²SCAN+rVV10) used 19 vCPU-minutes.", "A calculation may also rest on runs that weren't added for it."]}}